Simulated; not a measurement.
{"formula": "Ba2Mg2As2O", "space_group": "C2/m", "property": "relaxed structure and formation energy", "method": {"name": "r²SCAN", "program": "dft", "known_error": "On compounds other than oxides and halides in our tests, it missed measured formation enthalpies by 0.06 eV per atom and volumes by 1.6% on average. Its competing phases and elements may have used any of our builds. Put on one zero, their energies agreed within 0.13 meV per atom in nine of ten, but about one magnetic run in fifty ended in another state."}, "notes": ["A learned potential took the relaxation's first steps, and DFT finished it. No distortion of lower symmetry was looked for, except any that an order of spins or orbitals brings, so the crystal may be unstable against one.", "The hull is built from a list of measured and predicted phases of these elements, in the same method. Most of those were relaxed by a learned potential and then loosely by DFT, which in a few left the potential's cell as it was.", "The formation energy is relative to bcc Ba, hcp Mg, black As (not its usual form) and O₂ molecules.", "Our list of phases has no other structure of this formula, so none was compared.", "The gap in r²SCAN is typically 20 to 30% too narrow, by our tests."], "values": {"formation_energy_eV_per_atom": -1.7, "energy_above_hull_meV_per_atom": 56, "cohesive_energy_eV_per_atom": 4.0, "band_gap_eV": 1.57, "gap_is_direct": false, "least_direct_gap_eV": 1.6, "density_g_per_cm3": 4.79, "volume_Å3_per_atom": 24.2, "magnetic_order": "none", "dimensions_of_bonding": 3, "is_polar": false, "nearest_neighbours_Å": {"Mg–O": 1.98, "Mg–As": 2.63, "Ba–O": 2.96}, "neighbours": {"Ba": "2 O at 2.96 Å (93° apart), 5 As (1 at 3.31, 2 at 3.46 and 2 at 3.55 Å) and 2 Mg at 3.49 Å", "Mg": "1 O at 1.98 Å and 3 As (2 at 2.63 and 1 at 2.71 Å) [MgOAs₃ tetrahedron, angles 104 to 114°]", "As": "3 Mg (2 at 2.63 and 1 at 2.71 Å) and 5 Ba (1 at 3.31, 2 at 3.46 and 2 at 3.55 Å)", "O": "2 Mg at 1.98 Å (180° apart) and 4 Ba at 2.96 Å"}, "shortest_distances_of_other_pairs_Å": {"Mg–Mg": 3.28, "Ba–Ba": 3.8}, "lowest_mixture_of_other_formulas": [{"formula": "Ba2MgAs2", "space_group": "Ibam", "share_of_atoms": 0.714, "formation_energy_eV_per_atom": -1.269, "structure_is_by_analogy": true}, {"formula": "MgO", "space_group": "Fm-3m", "share_of_atoms": 0.286, "formation_energy_eV_per_atom": -2.973, "structure_is_from": "the Materials Project"}], "energy_above_that_mixture_meV_per_atom": 56}, "structure": {"cell": {"a": 12.26, "b": 4.296, "c": 7.592, "beta": 122.08}, "sites": [["Ba", "4i", 0.4502, 0, 0.698], ["Mg", "4i", 0.181, 0, 0.0736], ["As", "4i", 0.189, 0, 0.723], ["O", "2a", 0, 0, 0]], "relaxed_in": "r²SCAN", "before_relaxation": {"source": "a calculated one from the Open Quantum Materials Database", "space_group": "C2/m", "cell": {"a": 12.3, "b": 4.309, "c": 7.646, "beta": 122.18}, "sites": [["Ba", "4i", 0.4495, 0, 0.6984], ["Mg", "4i", 0.1813, 0, 0.0737], ["As", "4i", 0.1869, 0, 0.7209], ["O", "2a", 0, 0, 0]]}}, "notes_on_the_results": {"notes": ["Through its 5 As and 2 O, Ba shares faces with 3 Ba, edges with 5 Ba and 6 Mg, and corners with 6 Ba and 7 Mg. Through its 3 As and 1 O, Mg shares edges with 6 Ba and 2 Mg, and corners with 7 Ba and 3 Mg (Mg–O/As–Mg 109 to 180°).", "No moments survive from a start with parallel spins.", "The band gap is indirect, from Γ to the zone-boundary point k = (1, 0, 0). The least direct gap lies at the zone-boundary point k = (1, 0, 0). Here k is in the reciprocal axes of the conventional cell."]}, "run_times": {"relaxation_and_ground_state": ["The learned potential PET-MAD, first guess at the structure, which DFT may not use (7 atoms): 14 s on 4 vCPUs (AMD EPYC).", "r²SCAN single point, 2 runs (7 atoms): 13 s (60 k-points, spin-polarised) and 18 s (225 k-points) on 4 vCPUs (AMD EPYC).", "r²SCAN relaxation (7 atoms, 60 k-points, 5 steps): 18 s on 4 vCPUs (AMD EPYC).", "r²SCAN single point with band energies, 2 runs (7 atoms, 60 k-points): 11 s (bands at 21 k-points) and 17 s (bands at 111 k-points) on 4 vCPUs (AMD EPYC).", "Together these used 6.1 vCPU-minutes."]}}